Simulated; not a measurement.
{"series": "Loss of I from TiIₙ as a radical, in the gas", "what_changes": "the number of ligands, n", "about": "These values are gathered from the members' own records, and the series may have further members that aren't given here. A pair of members is compared in the methods that have both. The methods disagree on it if two put it in opposite orders, each by more than any stated margin, and it's otherwise too close to tell if one is within that margin. Signs are counted likewise. A percentage is null where the mean size is within the margin. Agreement between methods doesn't show that they're right.", "quantities": [{"quantity": "the reaction's enthalpy at 298 K, in kJ/mol", "methods_and_checks": ["Single points, in Gaussian bases, on PBE0-D3(BJ) structures, with shared vibrational and spin–orbit terms. CCSD(T) is in a triple-zeta basis, with MP2's correction to quadruple zeta. A member may never have been made. The check that follows covers only the members that are marked as within it. On 30 measured transition metals' bond enthalpies (nearly all to F, Cl or methyl, and none of them to Zr or Hf), ωB97M-V is off by a mean of 18 kJ/mol (4.8%), and passes the marks that were set beforehand."], "members": [{"member": "TiI4", "note": "It's within the check. ωB97M-V's reaction energy is 59 kJ/mol below CCSD(T)'s 280 (both electronic), so the main value is unsure.", "ωB97M-V": 189.7, "PBE0-D3(BJ)": 229.2, "r²SCAN-D4": 257.4, "ωB97M(2)": 263.1, "CCSD(T)": 249.1}, {"member": "TiI3", "note": "It's within the check. ωB97M-V's reaction energy is 39 kJ/mol below CCSD(T)'s 319 (both electronic), so the main value is unsure.", "ωB97M-V": 249.5, "PBE0-D3(BJ)": 279.2, "r²SCAN-D4": 298.9, "ωB97M(2)": 285.0, "CCSD(T)": 288.6}, {"member": "TiI2", "note": "It's within the check. ωB97M-V's reaction energy is 27 kJ/mol below CCSD(T)'s 394 (both electronic), so the main value is unsure.", "ωB97M-V": 333.9, "PBE0-D3(BJ)": 339.3, "r²SCAN-D4": 338.0, "ωB97M(2)": 357.6, "CCSD(T)": 361.2}, {"member": "TiI", "note": "It's within the check. The methods disagree on the spin of Ti: the quintet is lower in r²SCAN-D4. Every value is for the triplet.", "ωB97M-V": 274.3, "PBE0-D3(BJ)": 322.5, "r²SCAN-D4": 351.0, "ωB97M(2)": 279.3, "CCSD(T)": 270.7}], "agreement": {"margin": 4.0, "all methods": {"on_each_member's_sign": {"agree": 4, "disagree": 0}, "on_each_pair's_order": {"agree": 4, "disagree": 2}}, "PBE0-D3(BJ) against ωB97M-V": {"on_each_member's_sign": {"agree": 4, "disagree": 0}, "on_each_pair's_order": {"agree": 6, "disagree": 0}, "mean_difference": 30.7, "mean_absolute_difference_as_percent_of_the_mean_size": 11.7, "mean_absolute_difference_in_changes_between_members_as_percent_of_their_mean_size": 30.2}, "r²SCAN-D4 against ωB97M-V": {"on_each_member's_sign": {"agree": 4, "disagree": 0}, "on_each_pair's_order": {"agree": 5, "disagree": 1}, "mean_difference": 49.5, "mean_absolute_difference_as_percent_of_the_mean_size": 18.9, "mean_absolute_difference_in_changes_between_members_as_percent_of_their_mean_size": 51.6}, "ωB97M(2) against ωB97M-V": {"on_each_member's_sign": {"agree": 4, "disagree": 0}, "on_each_pair's_order": {"agree": 5, "disagree": 1}, "mean_difference": 34.4, "mean_absolute_difference_as_percent_of_the_mean_size": 13.1, "mean_absolute_difference_in_changes_between_members_as_percent_of_their_mean_size": 47.4}, "CCSD(T) against ωB97M-V": {"on_each_member's_sign": {"agree": 4, "disagree": 0}, "on_each_pair's_order": {"agree": 5, "disagree": 1}, "mean_difference": 30.6, "mean_absolute_difference_as_percent_of_the_mean_size": 12.4, "mean_absolute_difference_in_changes_between_members_as_percent_of_their_mean_size": 43.9}}}, {"quantity": "the length of the bond that breaks, in Å", "methods_and_checks": ["Relaxed in PBE0-D3(BJ), in the DFT code. On 33 measured gas-phase bond lengths, PBE0-D3(BJ) is off by a mean of 0.009 Å (0.5%), and passes the marks that were set beforehand."], "members": [{"member": "TiI4", "PBE0-D3(BJ)": 2.528}, {"member": "TiI3", "PBE0-D3(BJ)": 2.552}, {"member": "TiI2", "PBE0-D3(BJ)": 2.597}, {"member": "TiI", "PBE0-D3(BJ)": 2.622}]}]}